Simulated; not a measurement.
{"formula": "RuRh5Pt2", "space_group": "I4/mmm", "property": "Bader charges", "method": {"name": "r²SCAN, with Bader's analysis of the density", "program": "our DFT code", "known_error": "In our tests on over 100 crystals, our DFT code's and VASP's mean charges of an element differed by 0.01 e in the median, and by about 0.3 e at most, in perchlorates, where our DFT code's match a calculation with all the electrons."}, "notes": ["Sites are numbered by element in the order of the structure's list, and are given only where an element's atoms differ by 0.05 e or more.", "A Bader charge is not an oxidation state: in a salt it's usually smaller, and in an alloy it also counts how the atoms share the space.", "Our own script averages the atoms' charges, and gives any maximum of the density on a bond between two like atoms of a non-metal or metalloid to those atoms.", "Electrons between the atoms, as in an electride, count as an atom's unless the density has a maximum there.", "The values leave out spin–orbit coupling."], "structure": {"cell": {"a": 3.823, "c": 15.414}, "sites": [["Ru", "2a", 0, 0, 0], ["Rh", "2b", 0, 0, 0.5], ["Rh", "8g", 0, 0.5, 0.1196], ["Pt", "4e", 0, 0, 0.2516]], "relaxed_in": "r²SCAN", "starting_structure": "a calculated one from the Alexandria database"}, "values": {"mean_charges_e": {"Ru": 0.26, "Rh": 0.04, "Pt": -0.23}, "charges_of_unlike_sites_e": {"Rh1": -0.02, "Rh2": 0.05}, "mean_basin_volumes_Å3": {"Ru": 13.3, "Rh": 13.6, "Pt": 15.8}}, "ground_state": {"method": "r²SCAN", "program": "our DFT code", "energy_above_hull_meV_per_atom": 8, "magnetic_order": "none"}, "run_times": {"this_property": ["Our DFT code, r²SCAN single point with Bader charges (8 atoms, 800 k-points): 25 s on 4 vCPUs (AMD EPYC)."]}}